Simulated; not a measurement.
{"material": "amorphous Zr₀.₈Zn₀.₂O₁.₈ on GaN", "family": "amorphous insulators on GaN and silicon carbide", "design": {"channel": "GaN", "host": "Zr", "guest": "Zn", "share": 0.2, "nitrogen": 0}, "what": "one periodic stack of amorphous Zr₀.₈Zn₀.₂O₁.₈ and GaN(0001), with two interfaces", "formula": "Ga120Zn8Zr32H18N120O81", "method": "Quenched from the melt with the learned potential PET-MAD, and partly relaxed in r²SCAN with the channel's inner planes held. The barriers use this stack's line-up, HSE06 edges for the channel, and dielectric-dependent PBE0 edges for the vibrating glass. The channel is two mirrored halves, whose backs are capped with hydrogen and face each other across a gap.", "check_against_measurements": {"summary": "Barriers for holes were compared with 18 photoemission values from three groups, mostly of simple oxides on GaN. A change of insulator within one group's values was 0.63 eV off, against 1.03 eV for predicting no change, but among the metal oxides alone it was hardly better than predicting no change. Barriers for electrons failed the same check (1.6 eV off, no better than no change), and oxynitrides, the interface's own dipole and the other properties are unchecked.", "properties": {"barrier for holes": {"bar": "missed, with an error in a change of 0.63 eV, where 0.5 was allowed and predicting no change gives 1.03", "least_change_taken_as_resolved": "0.65 eV"}}, "failed": {"barrier for electrons": "an error in a change of 1.63 eV, against a bar of 0.50 and 1.60 for predicting no change"}}, "known_limit": "Against 12 measured cases on GaN and SiC, ten of this method's conduction edges were within about 0.8 eV, as often high as low. MgO's was about 3 eV too low, and that of an oxide of Al and Ti 1.5 eV too high. So a change in the barrier for electrons between insulators was no better than predicting none.", "caveats": ["By our own rule, a cell is partly crystallised if its cations' strongest Bragg peak is over half a perfect crystal's. Glassy ones have 0.15 to 0.4 of it, and some lie between.", "The hybrid's gaps of these glasses can miss those of real films by about 2 eV either way. Silica's is 9.9 eV against a measured 8.9 (Afanas'ev and Stesmans, 2000), and MgO's barriers on GaN are 2.3 eV for holes and 0.1 for electrons, against a measured 1.2 and 2.8 (Supardan and colleagues, 2019)."], "against_photoemission": "This very pair wasn't compared. In the check's ZrO₂ on GaN, the insulator's conduction edge over the channel's valence edge is 0.32 eV below one group's measured value, and the barrier for holes is 0.75 eV above one group's measured value. This design may miss by another amount.", "quench_ps": 13.8, "partly_crystallised": false, "strongest_bragg_peak_of_the_cations": 0.244, "barriers_ev": {"electrons": 1.706, "holes": 0.556}, "r2scan_gap_at_one_k_point_ev": 2.25, "largest_force_left_ev_angstrom": 0.442, "structure_from_learned_potential": {"lattice_angstrom": [[9.567, 5.524, 0.0], [-9.567, 5.524, 0.0], [0.0, 0.0, 46.99]], "sites_fractional": [["Ga", 0.0036, 0.5001, 0.5978], ["Ga", 0.1665, 0.8331, 0.5988], ["Ga", 0.9978, 0.9996, 0.5977], ["Ga", 0.1653, 0.3333, 0.5962], ["Ga", 0.3313, 0.6683, 0.5981], ["Ga", 0.3348, 0.1712, 0.595], ["Ga", 0.4973, 0.5033, 0.5986], ["Ga", 0.6657, 0.8394, 0.5997], ["Ga", 0.5015, 0.0053, 0.598], ["Ga", 0.6695, 0.3407, 0.5941], ["Ga", 0.8346, 0.6695, 0.5899], ["Ga", 0.832, 0.1697, 0.5951], ["N", 0.1663, 0.6687, 0.5837], ["N", 0.3321, 0.0001, 0.5843], ["N", 0.1642, 0.1653, 0.5832], ["N", 0.3307, 0.502, 0.5835], ["N", 0.499, 0.8364, 0.5844], ["N", 0.501, 0.3411, 0.5823], ["N", 0.667, 0.6718, 0.5848], ["N", 0.8316, 0.0001, 0.5839], ["N", 0.6656, 0.1702, 0.5823], ["N", 0.8406, 0.5054, 0.5826], ["N", 0.0029, 0.8354, 0.5829], ["N", 0.0, 0.3346, 0.5826], ["Ga", 0.1669, 0.667, 0.5424], ["Ga", 0.3334, 0.9994, 0.5423], ["Ga", 0.1661, 0.1665, 0.5417], ["Ga", 0.3328, 0.5005, 0.5421], ["Ga", 0.4996, 0.8337, 0.5426], ["Ga", 0.4998, 0.3348, 0.5413], ["Ga", 0.6645, 0.6673, 0.5418], ["Ga", 0.8328, 0.9993, 0.5422], ["Ga", 0.666, 0.1661, 0.5413], ["Ga", 0.8351, 0.4995, 0.5407], ["Ga", 0.0027, 0.8354, 0.5411], ["Ga", 0.0004, 0.3337, 0.5415], ["N", 0.0, 0.5, 0.5282], ["N", 0.1667, 0.8333, 0.5282], ["N", 0.0, 0.0, 0.5282], ["N", 0.1667, 0.3333, 0.5282], ["N", 0.3333, 0.6667, 0.5282], ["N", 0.3333, 0.1667, 0.5282], ["N", 0.5, 0.5, 0.5282], ["N", 0.6667, 0.8333, 0.5282], ["N", 0.5, 0.0, 0.5282], ["N", 0.6667, 0.3333, 0.5282], ["N", 0.8333, 0.6667, 0.5282], ["N", 0.8333, 0.1667, 0.5282], ["Ga", 0.0, 0.5, 0.4866], ["Ga", 0.1667, 0.8333, 0.4866], ["Ga", 0.0, 0.0, 0.4866], ["Ga", 0.1667, 0.3333, 0.4866], ["Ga", 0.3333, 0.6667, 0.4866], ["Ga", 0.3333, 0.1667, 0.4866], ["Ga", 0.5, 0.5, 0.4866], ["Ga", 0.6667, 0.8333, 0.4866], ["Ga", 0.5, 0.0, 0.4866], ["Ga", 0.6667, 0.3333, 0.4866], ["Ga", 0.8333, 0.6667, 0.4866], ["Ga", 0.8333, 0.1667, 0.4866], ["N", 0.1667, 0.6667, 0.4729], ["N", 0.3333, 1.0, 0.4729], ["N", 0.1667, 0.1667, 0.4729], ["N", 0.3333, 0.5, 0.4729], ["N", 0.5, 0.8333, 0.4729], ["N", 0.5, 0.3333, 0.4729], ["N", 0.6667, 0.6667, 0.4729], ["N", 0.8333, 1.0, 0.4729], ["N", 0.6667, 0.1667, 0.4729], ["N", 0.8333, 0.5, 0.4729], ["N", 0.0, 0.8333, 0.4729], ["N", 1.0, 0.3333, 0.4729], ["Ga", 0.1667, 0.6667, 0.4313], ["Ga", 0.3333, 1.0, 0.4313], ["Ga", 0.1667, 0.1667, 0.4313], ["Ga", 0.3333, 0.5, 0.4313], ["Ga", 0.5, 0.8333, 0.4313], ["Ga", 0.5, 0.3333, 0.4313], ["Ga", 0.6667, 0.6667, 0.4313], ["Ga", 0.8333, 1.0, 0.4313], ["Ga", 0.6667, 0.1667, 0.4313], ["Ga", 0.8333, 0.5, 0.4313], ["Ga", 0.0, 0.8333, 0.4313], ["Ga", 1.0, 0.3333, 0.4313], ["N", 0.0, 0.5, 0.4177], ["N", 0.1667, 0.8333, 0.4177], ["N", 0.0, 0.0, 0.4177], ["N", 0.1667, 0.3333, 0.4177], ["N", 0.3333, 0.6667, 0.4177], ["N", 0.3333, 0.1667, 0.4177], ["N", 0.5, 0.5, 0.4177], ["N", 0.6667, 0.8333, 0.4177], ["N", 0.5, 0.0, 0.4177], ["N", 0.6667, 0.3333, 0.4177], ["N", 0.8333, 0.6667, 0.4177], ["N", 0.8333, 0.1667, 0.4177], ["Ga", 0.0, 0.5, 0.376], ["Ga", 0.1667, 0.8333, 0.376], ["Ga", 0.0, 0.0, 0.376], ["Ga", 0.1667, 0.3333, 0.376], ["Ga", 0.3333, 0.6667, 0.376], ["Ga", 0.3333, 0.1667, 0.376], ["Ga", 0.5, 0.5, 0.376], ["Ga", 0.6667, 0.8333, 0.376], ["Ga", 0.5, 0.0, 0.376], ["Ga", 0.6667, 0.3333, 0.376], ["Ga", 0.8333, 0.6667, 0.376], ["Ga", 0.8333, 0.1667, 0.376], ["N", 0.1667, 0.6667, 0.3624], ["N", 0.3333, 1.0, 0.3624], ["N", 0.1667, 0.1667, 0.3624], ["N", 0.3333, 0.5, 0.3624], ["N", 0.5, 0.8333, 0.3624], ["N", 0.5, 0.3333, 0.3624], ["N", 0.6667, 0.6667, 0.3624], ["N", 0.8333, 1.0, 0.3624], ["N", 0.6667, 0.1667, 0.3624], ["N", 0.8333, 0.5, 0.3624], ["N", 0.0, 0.8333, 0.3624], ["N", 1.0, 0.3333, 0.3624], ["H", 0.3333, 1.0, 0.3407], ["H", 0.1667, 0.1667, 0.3407], ["H", 0.3333, 0.5, 0.3407], ["H", 0.5, 0.8333, 0.3407], ["H", 0.6667, 0.6667, 0.3407], ["H", 0.6667, 0.1667, 0.3407], ["H", 0.8333, 0.5, 0.3407], ["H", 0.0, 0.8333, 0.3407], ["H", 1.0, 0.3333, 0.3407], ["Ga", 0.0038, 0.5005, 0.9999], ["Ga", 0.1699, 0.8375, 0.9984], ["Ga", 0.008, 0.0061, 0.0014], ["Ga", 0.1734, 0.3406, 0.9995], ["Ga", 0.336, 0.6702, 0.9988], ["Ga", 0.3402, 0.1711, 0.0001], ["Ga", 0.508, 0.5037, 0.9994], ["Ga", 0.6687, 0.831, 0.0019], ["Ga", 0.5078, 0.9997, 0.9991], ["Ga", 0.6691, 0.3315, 0.0031], ["Ga", 0.8373, 0.6694, 1.0], ["Ga", 0.837, 0.1643, 0.0009], ["N", 0.1682, 0.6698, 0.0128], ["N", 0.3394, 0.0026, 0.0123], ["N", 0.1747, 0.1745, 0.0137], ["N", 0.3405, 0.5055, 0.0125], ["N", 0.5007, 0.8321, 0.0141], ["N", 0.5039, 0.3359, 0.0144], ["N", 0.6711, 0.6662, 0.0144], ["N", 0.8383, 0.0, 0.0141], ["N", 0.6705, 0.1643, 0.0144], ["N", 0.8374, 0.5014, 0.0135], ["N", 0.0061, 0.8376, 0.0137], ["N", 0.004, 0.333, 0.0135], ["Ga", 0.1671, 0.6675, 0.0547], ["Ga", 0.3342, 0.0001, 0.0545], ["Ga", 0.1681, 0.1683, 0.0553], ["Ga", 0.3347, 0.5012, 0.0547], ["Ga", 0.4995, 0.8329, 0.0553], ["Ga", 0.5, 0.3338, 0.0556], ["Ga", 0.6672, 0.6661, 0.0555], ["Ga", 0.8341, 0.0001, 0.0556], ["Ga", 0.6667, 0.1654, 0.0557], ["Ga", 0.8345, 0.5009, 0.0552], ["Ga", 0.0012, 0.8338, 0.0551], ["Ga", 0.0007, 0.3333, 0.0552], ["N", 0.0, 0.5, 0.0689], ["N", 0.1667, 0.8333, 0.0689], ["N", 0.0, 0.0, 0.0689], ["N", 0.1667, 0.3333, 0.0689], ["N", 0.3333, 0.6667, 0.0689], ["N", 0.3333, 0.1667, 0.0689], ["N", 0.5, 0.5, 0.0689], ["N", 0.6667, 0.8333, 0.0689], ["N", 0.5, 0.0, 0.0689], ["N", 0.6667, 0.3333, 0.0689], ["N", 0.8333, 0.6667, 0.0689], ["N", 0.8333, 0.1667, 0.0689], ["Ga", 0.0, 0.5, 0.1105], ["Ga", 0.1667, 0.8333, 0.1105], ["Ga", 0.0, 0.0, 0.1105], ["Ga", 0.1667, 0.3333, 0.1105], ["Ga", 0.3333, 0.6667, 0.1105], ["Ga", 0.3333, 0.1667, 0.1105], ["Ga", 0.5, 0.5, 0.1105], ["Ga", 0.6667, 0.8333, 0.1105], ["Ga", 0.5, 0.0, 0.1105], ["Ga", 0.6667, 0.3333, 0.1105], ["Ga", 0.8333, 0.6667, 0.1105], ["Ga", 0.8333, 0.1667, 0.1105], ["N", 0.1667, 0.6667, 0.1242], ["N", 0.3333, 1.0, 0.1242], ["N", 0.1667, 0.1667, 0.1242], ["N", 0.3333, 0.5, 0.1242], ["N", 0.5, 0.8333, 0.1242], ["N", 0.5, 0.3333, 0.1242], ["N", 0.6667, 0.6667, 0.1242], ["N", 0.8333, 1.0, 0.1242], ["N", 0.6667, 0.1667, 0.1242], ["N", 0.8333, 0.5, 0.1242], ["N", 0.0, 0.8333, 0.1242], ["N", 1.0, 0.3333, 0.1242], ["Ga", 0.1667, 0.6667, 0.1658], ["Ga", 0.3333, 1.0, 0.1658], ["Ga", 0.1667, 0.1667, 0.1658], ["Ga", 0.3333, 0.5, 0.1658], ["Ga", 0.5, 0.8333, 0.1658], ["Ga", 0.5, 0.3333, 0.1658], ["Ga", 0.6667, 0.6667, 0.1658], ["Ga", 0.8333, 1.0, 0.1658], ["Ga", 0.6667, 0.1667, 0.1658], ["Ga", 0.8333, 0.5, 0.1658], ["Ga", 0.0, 0.8333, 0.1658], ["Ga", 1.0, 0.3333, 0.1658], ["N", 0.0, 0.5, 0.1794], ["N", 0.1667, 0.8333, 0.1794], ["N", 0.0, 0.0, 0.1794], ["N", 0.1667, 0.3333, 0.1794], ["N", 0.3333, 0.6667, 0.1794], ["N", 0.3333, 0.1667, 0.1794], ["N", 0.5, 0.5, 0.1794], ["N", 0.6667, 0.8333, 0.1794], ["N", 0.5, 0.0, 0.1794], ["N", 0.6667, 0.3333, 0.1794], ["N", 0.8333, 0.6667, 0.1794], ["N", 0.8333, 0.1667, 0.1794], ["Ga", 0.0, 0.5, 0.2211], ["Ga", 0.1667, 0.8333, 0.2211], ["Ga", 0.0, 0.0, 0.2211], ["Ga", 0.1667, 0.3333, 0.2211], ["Ga", 0.3333, 0.6667, 0.2211], ["Ga", 0.3333, 0.1667, 0.2211], ["Ga", 0.5, 0.5, 0.2211], ["Ga", 0.6667, 0.8333, 0.2211], ["Ga", 0.5, 0.0, 0.2211], ["Ga", 0.6667, 0.3333, 0.2211], ["Ga", 0.8333, 0.6667, 0.2211], ["Ga", 0.8333, 0.1667, 0.2211], ["N", 0.1667, 0.6667, 0.2347], ["N", 0.3333, 1.0, 0.2347], ["N", 0.1667, 0.1667, 0.2347], ["N", 0.3333, 0.5, 0.2347], ["N", 0.5, 0.8333, 0.2347], ["N", 0.5, 0.3333, 0.2347], ["N", 0.6667, 0.6667, 0.2347], ["N", 0.8333, 1.0, 0.2347], ["N", 0.6667, 0.1667, 0.2347], ["N", 0.8333, 0.5, 0.2347], ["N", 0.0, 0.8333, 0.2347], ["N", 1.0, 0.3333, 0.2347], ["H", 0.3333, 1.0, 0.2564], ["H", 0.1667, 0.1667, 0.2564], ["H", 0.3333, 0.5, 0.2564], ["H", 0.5, 0.8333, 0.2564], ["H", 0.6667, 0.6667, 0.2564], ["H", 0.6667, 0.1667, 0.2564], ["H", 0.8333, 0.5, 0.2564], ["H", 0.0, 0.8333, 0.2564], ["H", 1.0, 0.3333, 0.2564], ["O", 0.7665, 0.2174, 0.8514], ["O", 0.6229, 0.6637, 0.692], ["Zr", 0.2745, 0.3445, 0.872], ["O", 0.9705, 0.504, 0.8032], ["O", 0.2064, 0.0873, 0.6811], ["Zr", 0.5419, 0.4787, 0.7133], ["Zr", 0.7221, 0.0191, 0.7681], ["O", 0.1333, 0.0267, 0.909], ["O", 0.8594, 0.1189, 0.6861], ["O", 0.8303, 0.1743, 0.6342], ["Zr", 0.8825, 0.5554, 0.8893], ["O", 0.127, 0.2651, 0.6905], ["O", 0.9169, 0.0973, 0.8613], ["O", 0.3194, 0.6925, 0.8408], ["Zr", 0.9926, 0.2928, 0.6623], ["Zr", 0.9511, 0.2908, 0.8755], ["Zn", 0.3129, 0.0972, 0.8863], ["Zr", 0.7133, 0.306, 0.7244], ["O", 0.0007, 0.47, 0.9609], ["O", 0.3611, 0.1987, 0.6336], ["O", 0.3219, 0.6793, 0.6376], ["O", 0.5157, 0.9766, 0.96], ["O", 0.0626, 0.3073, 0.7408], ["O", 0.4135, 0.0243, 0.9066], ["O", 0.7218, 0.8969, 0.8041], ["O", 0.8852, 0.7174, 0.7528], ["Zr", 0.1487, 0.6504, 0.664], ["O", 0.2471, 0.1641, 0.8542], ["Zr", 0.9849, 0.8459, 0.9369], ["O", 0.3073, 0.6825, 0.6935], ["O", 0.103, 0.2635, 0.9046], ["O", 0.6757, 0.1224, 0.7411], ["Zr", 0.4804, 0.676, 0.6637], ["O", 0.1836, 0.0855, 0.7439], ["Zr", 0.5023, 0.7953, 0.8157], ["O", 0.8864, 0.0054, 0.7522], ["O", 0.8229, 0.1527, 0.9608], ["O", 0.5359, 0.4969, 0.9605], ["O", 0.6401, 0.8497, 0.6388], ["O", 0.7218, 0.4056, 0.9141], ["O", 0.6831, 0.3753, 0.6321], ["Zr", 0.9937, 0.3632, 0.7758], ["O", 0.179, 0.8584, 0.9579], ["Zr", 0.1883, 0.1943, 0.9371], ["Zn", 0.9031, 0.6631, 0.7157], ["Zr", 0.3452, 0.8685, 0.9356], ["O", 0.8526, 0.1876, 0.7948], ["O", 0.8785, 0.4259, 0.7507], ["O", 0.7639, 0.1651, 0.9074], ["O", 0.0216, 0.4865, 0.6367], ["Zr", 0.5347, 0.3554, 0.938], ["O", 0.9883, 0.4329, 0.9097], ["O", 0.661, 0.3073, 0.9637], ["Zr", 0.5905, 0.0804, 0.8775], ["Zr", 0.29, 0.2868, 0.6643], ["O", 0.8505, 0.9155, 0.9177], ["O", 0.3975, 0.0857, 0.7965], ["O", 0.5283, 0.0483, 0.6371], ["Zr", 0.636, 0.5787, 0.8359], ["O", 0.2578, 0.7032, 0.9074], ["O", 0.3417, 0.3949, 0.7338], ["O", 0.9532, 0.4812, 0.8584], ["O", 0.0446, 0.0325, 0.9622], ["Zr", 0.3672, 0.112, 0.7565], ["Zr", 0.6798, 0.0325, 0.6642], ["Zn", 0.796, 0.0618, 0.8303], ["Zr", 0.3706, 0.4693, 0.7745], ["O", 0.6621, 0.1986, 0.6844], ["O", 0.7593, 0.5983, 0.8676], ["O", 0.5236, 0.6327, 0.7994], ["O", 0.8625, 0.6947, 0.9618], ["O", 0.9847, 0.9594, 0.6353], ["O", 0.667, 0.8308, 0.9636], ["O", 0.6316, 0.3893, 0.8215], ["Zr", 0.8248, 0.3198, 0.9399], ["O", 0.3215, 0.6192, 0.7463], ["O", 0.4339, 0.4233, 0.8444], ["O", 0.5332, 0.2817, 0.7382], ["O", 0.0042, 0.7365, 0.9057], ["O", 0.3711, 0.2933, 0.9088], ["O", 0.473, 0.3195, 0.6828], ["Zr", 0.4243, 0.2339, 0.8248], ["O", 0.4994, 0.8818, 0.7784], ["O", 0.3384, 0.5269, 0.8993], ["O", 0.0557, 0.4612, 0.6888], ["O", 0.4902, 0.1651, 0.8597], ["Zn", 0.1386, 0.5349, 0.8289], ["O", 0.3643, 0.3003, 0.7881], ["Zr", 0.4383, 0.8198, 0.7319], ["O", 0.3664, 0.9492, 0.7355], ["Zn", 0.7394, 0.8504, 0.7076], ["O", 0.6349, 0.8294, 0.7428], ["O", 0.5875, 0.564, 0.7532], ["O", 0.5462, 0.8829, 0.9058], ["Zn", 0.7998, 0.3882, 0.8295], ["O", 0.1509, 0.3076, 0.6357], ["Zr", 0.1872, 0.5167, 0.931], ["Zr", 0.7122, 0.9659, 0.9348], ["O", 0.562, 0.9409, 0.8479], ["O", 0.1897, 0.454, 0.7929], ["O", 0.5655, 0.8749, 0.6919], ["Zr", 0.7314, 0.7403, 0.772], ["O", 0.5676, 0.7067, 0.8547], ["O", 0.7355, 0.4903, 0.7076], ["O", 0.4787, 0.5294, 0.6362], ["O", 0.1894, 0.3602, 0.959], ["Zn", 0.8909, 0.5888, 0.78], ["Zr", 0.5454, 0.2316, 0.6551], ["Zr", 0.0419, 0.1039, 0.7237], ["O", 0.3555, 0.2017, 0.9604], ["Zn", 0.9826, 0.0209, 0.8871], ["O", 0.9324, 0.913, 0.6997], ["Zr", 0.0606, 0.9087, 0.6678], ["Zr", 0.2193, 0.4716, 0.7146], ["O", 0.0443, 0.7275, 0.6878], ["Zr", 0.4223, 0.7143, 0.8792], ["O", 0.7877, 0.6641, 0.8051], ["O", 0.1465, 0.8122, 0.6381], ["O", 0.1326, 0.3837, 0.8531], ["O", 0.3628, 0.4826, 0.6846], ["O", 0.3076, 0.6704, 0.9594]]}, "structure_after_r2scan": {"lattice_angstrom": [[9.567, 5.524, 0.0], [-9.567, 5.524, 0.0], [0.0, 0.0, 46.99]], "sites_fractional": [["Ga", 0.0027, 0.5011, 0.5981], ["Ga", 0.166, 0.8348, 0.5997], ["Ga", 0.9962, 0.9984, 0.5982], ["Ga", 0.1617, 0.3317, 0.5965], ["Ga", 0.3308, 0.6686, 0.5989], ["Ga", 0.3299, 0.1693, 0.5948], ["Ga", 0.4988, 0.5047, 0.5975], ["Ga", 0.6646, 0.838, 0.5995], ["Ga", 0.4998, 0.002, 0.5967], ["Ga", 0.6676, 0.3363, 0.5955], ["Ga", 0.8335, 0.6694, 0.5905], ["Ga", 0.8307, 0.1675, 0.596], ["N", 0.1657, 0.6697, 0.5842], ["N", 0.3306, 1.0, 0.584], ["N", 0.1608, 0.1645, 0.583], ["N", 0.3289, 0.5008, 0.5839], ["N", 0.4978, 0.8337, 0.5839], ["N", 0.4999, 0.3387, 0.5829], ["N", 0.6679, 0.6729, 0.5836], ["N", 0.8314, 0.9999, 0.584], ["N", 0.6656, 0.1687, 0.5823], ["N", 0.8368, 0.5031, 0.5834], ["N", 0.0022, 0.835, 0.5833], ["N", 0.9972, 0.3344, 0.583], ["Ga", 0.1671, 0.6674, 0.5427], ["Ga", 0.3329, 0.9992, 0.5423], ["Ga", 0.1653, 0.1664, 0.5418], ["Ga", 0.3323, 0.5004, 0.5424], ["Ga", 0.4995, 0.8331, 0.5425], ["Ga", 0.5, 0.3346, 0.5417], ["Ga", 0.6652, 0.6679, 0.5415], ["Ga", 0.8328, 0.9995, 0.5425], ["Ga", 0.6664, 0.1663, 0.5414], ["Ga", 0.8345, 0.4992, 0.5413], ["Ga", 0.0027, 0.8355, 0.5415], ["Ga", 0.9998, 0.3335, 0.5418], ["N", 0.0, 0.5, 0.5282], ["N", 0.1667, 0.8333, 0.5282], ["N", 0.0, 0.0, 0.5282], ["N", 0.1667, 0.3333, 0.5282], ["N", 0.3333, 0.6667, 0.5282], ["N", 0.3333, 0.1667, 0.5282], ["N", 0.5, 0.5, 0.5282], ["N", 0.6667, 0.8333, 0.5282], ["N", 0.5, 0.0, 0.5282], ["N", 0.6667, 0.3333, 0.5282], ["N", 0.8333, 0.6667, 0.5282], ["N", 0.8333, 0.1667, 0.5282], ["Ga", 0.0, 0.5, 0.4866], ["Ga", 0.1667, 0.8333, 0.4866], ["Ga", 0.0, 0.0, 0.4866], ["Ga", 0.1667, 0.3333, 0.4866], ["Ga", 0.3333, 0.6667, 0.4866], ["Ga", 0.3333, 0.1667, 0.4866], ["Ga", 0.5, 0.5, 0.4866], ["Ga", 0.6667, 0.8333, 0.4866], ["Ga", 0.5, 0.0, 0.4866], ["Ga", 0.6667, 0.3333, 0.4866], ["Ga", 0.8333, 0.6667, 0.4866], ["Ga", 0.8333, 0.1667, 0.4866], ["N", 0.1667, 0.6667, 0.4729], ["N", 0.3333, 1.0, 0.4729], ["N", 0.1667, 0.1667, 0.4729], ["N", 0.3333, 0.5, 0.4729], ["N", 0.5, 0.8333, 0.4729], ["N", 0.5, 0.3333, 0.4729], ["N", 0.6667, 0.6667, 0.4729], ["N", 0.8333, 1.0, 0.4729], ["N", 0.6667, 0.1667, 0.4729], ["N", 0.8333, 0.5, 0.4729], ["N", 0.0, 0.8333, 0.4729], ["N", 1.0, 0.3333, 0.4729], ["Ga", 0.1667, 0.6667, 0.4313], ["Ga", 0.3333, 1.0, 0.4313], ["Ga", 0.1667, 0.1667, 0.4313], ["Ga", 0.3333, 0.5, 0.4313], ["Ga", 0.5, 0.8333, 0.4313], ["Ga", 0.5, 0.3333, 0.4313], ["Ga", 0.6667, 0.6667, 0.4313], ["Ga", 0.8333, 1.0, 0.4313], ["Ga", 0.6667, 0.1667, 0.4313], ["Ga", 0.8333, 0.5, 0.4313], ["Ga", 0.0, 0.8333, 0.4313], ["Ga", 1.0, 0.3333, 0.4313], ["N", 0.0, 0.5, 0.4177], ["N", 0.1667, 0.8333, 0.4177], ["N", 0.0, 0.0, 0.4177], ["N", 0.1667, 0.3333, 0.4177], ["N", 0.3333, 0.6667, 0.4177], ["N", 0.3333, 0.1667, 0.4177], ["N", 0.5, 0.5, 0.4177], ["N", 0.6667, 0.8333, 0.4177], ["N", 0.5, 0.0, 0.4177], ["N", 0.6667, 0.3333, 0.4177], ["N", 0.8333, 0.6667, 0.4177], ["N", 0.8333, 0.1667, 0.4177], ["Ga", 0.0, 0.5, 0.376], ["Ga", 0.1667, 0.8333, 0.376], ["Ga", 0.0, 0.0, 0.376], ["Ga", 0.1667, 0.3333, 0.376], ["Ga", 0.3333, 0.6667, 0.376], ["Ga", 0.3333, 0.1667, 0.376], ["Ga", 0.5, 0.5, 0.376], ["Ga", 0.6667, 0.8333, 0.376], ["Ga", 0.5, 0.0, 0.376], ["Ga", 0.6667, 0.3333, 0.376], ["Ga", 0.8333, 0.6667, 0.376], ["Ga", 0.8333, 0.1667, 0.376], ["N", 0.1667, 0.6667, 0.3624], ["N", 0.3333, 1.0, 0.3624], ["N", 0.1667, 0.1667, 0.3624], ["N", 0.3333, 0.5, 0.3624], ["N", 0.5, 0.8333, 0.3624], ["N", 0.5, 0.3333, 0.3624], ["N", 0.6667, 0.6667, 0.3624], ["N", 0.8333, 1.0, 0.3624], ["N", 0.6667, 0.1667, 0.3624], ["N", 0.8333, 0.5, 0.3624], ["N", 0.0, 0.8333, 0.3624], ["N", 1.0, 0.3333, 0.3624], ["H", 0.3333, 1.0, 0.3407], ["H", 0.1667, 0.1667, 0.3407], ["H", 0.3333, 0.5, 0.3407], ["H", 0.5, 0.8333, 0.3407], ["H", 0.6667, 0.6667, 0.3407], ["H", 0.6667, 0.1667, 0.3407], ["H", 0.8333, 0.5, 0.3407], ["H", 0.0, 0.8333, 0.3407], ["H", 1.0, 0.3333, 0.3407], ["Ga", 0.0001, 0.4959, 0.9997], ["Ga", 0.1665, 0.8331, 0.9984], ["Ga", 0.0044, 0.0007, 0.0012], ["Ga", 0.1702, 0.3357, 0.999], ["Ga", 0.3328, 0.6657, 0.9989], ["Ga", 0.3373, 0.1671, 0.0003], ["Ga", 0.5059, 0.4997, 0.9989], ["Ga", 0.6656, 0.8272, 0.0019], ["Ga", 0.5043, 0.9955, 0.9993], ["Ga", 0.6659, 0.3273, 0.003], ["Ga", 0.8344, 0.6651, 0.0004], ["Ga", 0.834, 0.1596, 0.0009], ["N", 0.165, 0.6654, 0.0128], ["N", 0.3363, 0.9987, 0.0124], ["N", 0.1714, 0.1702, 0.0135], ["N", 0.3377, 0.5009, 0.0123], ["N", 0.4979, 0.828, 0.0143], ["N", 0.5014, 0.3324, 0.0145], ["N", 0.6681, 0.6623, 0.0144], ["N", 0.8357, 0.9959, 0.0142], ["N", 0.668, 0.1604, 0.0145], ["N", 0.8346, 0.497, 0.0136], ["N", 0.0036, 0.8336, 0.0139], ["N", 0.0016, 0.3293, 0.0135], ["Ga", 0.1665, 0.667, 0.0546], ["Ga", 0.3337, 0.9996, 0.0545], ["Ga", 0.1676, 0.1679, 0.0551], ["Ga", 0.3343, 0.5005, 0.0544], ["Ga", 0.4991, 0.8325, 0.0553], ["Ga", 0.4997, 0.3336, 0.0555], ["Ga", 0.6667, 0.6656, 0.0554], ["Ga", 0.8338, 0.9996, 0.0555], ["Ga", 0.6664, 0.165, 0.0556], ["Ga", 0.8341, 0.5003, 0.0552], ["Ga", 0.0009, 0.8334, 0.0552], ["Ga", 0.0005, 0.3329, 0.055], ["N", 0.0, 0.5, 0.0689], ["N", 0.1667, 0.8333, 0.0689], ["N", 0.0, 0.0, 0.0689], ["N", 0.1667, 0.3333, 0.0689], ["N", 0.3333, 0.6667, 0.0689], ["N", 0.3333, 0.1667, 0.0689], ["N", 0.5, 0.5, 0.0689], ["N", 0.6667, 0.8333, 0.0689], ["N", 0.5, 0.0, 0.0689], ["N", 0.6667, 0.3333, 0.0689], ["N", 0.8333, 0.6667, 0.0689], ["N", 0.8333, 0.1667, 0.0689], ["Ga", 0.0, 0.5, 0.1105], ["Ga", 0.1667, 0.8333, 0.1105], ["Ga", 0.0, 0.0, 0.1105], ["Ga", 0.1667, 0.3333, 0.1105], ["Ga", 0.3333, 0.6667, 0.1105], ["Ga", 0.3333, 0.1667, 0.1105], ["Ga", 0.5, 0.5, 0.1105], ["Ga", 0.6667, 0.8333, 0.1105], ["Ga", 0.5, 0.0, 0.1105], ["Ga", 0.6667, 0.3333, 0.1105], ["Ga", 0.8333, 0.6667, 0.1105], ["Ga", 0.8333, 0.1667, 0.1105], ["N", 0.1667, 0.6667, 0.1242], ["N", 0.3333, 1.0, 0.1242], ["N", 0.1667, 0.1667, 0.1242], ["N", 0.3333, 0.5, 0.1242], ["N", 0.5, 0.8333, 0.1242], ["N", 0.5, 0.3333, 0.1242], ["N", 0.6667, 0.6667, 0.1242], ["N", 0.8333, 1.0, 0.1242], ["N", 0.6667, 0.1667, 0.1242], ["N", 0.8333, 0.5, 0.1242], ["N", 0.0, 0.8333, 0.1242], ["N", 1.0, 0.3333, 0.1242], ["Ga", 0.1667, 0.6667, 0.1658], ["Ga", 0.3333, 1.0, 0.1658], ["Ga", 0.1667, 0.1667, 0.1658], ["Ga", 0.3333, 0.5, 0.1658], ["Ga", 0.5, 0.8333, 0.1658], ["Ga", 0.5, 0.3333, 0.1658], ["Ga", 0.6667, 0.6667, 0.1658], ["Ga", 0.8333, 1.0, 0.1658], ["Ga", 0.6667, 0.1667, 0.1658], ["Ga", 0.8333, 0.5, 0.1658], ["Ga", 0.0, 0.8333, 0.1658], ["Ga", 1.0, 0.3333, 0.1658], ["N", 0.0, 0.5, 0.1794], ["N", 0.1667, 0.8333, 0.1794], ["N", 0.0, 0.0, 0.1794], ["N", 0.1667, 0.3333, 0.1794], ["N", 0.3333, 0.6667, 0.1794], ["N", 0.3333, 0.1667, 0.1794], ["N", 0.5, 0.5, 0.1794], ["N", 0.6667, 0.8333, 0.1794], ["N", 0.5, 0.0, 0.1794], ["N", 0.6667, 0.3333, 0.1794], ["N", 0.8333, 0.6667, 0.1794], ["N", 0.8333, 0.1667, 0.1794], ["Ga", 0.0, 0.5, 0.2211], ["Ga", 0.1667, 0.8333, 0.2211], ["Ga", 0.0, 0.0, 0.2211], ["Ga", 0.1667, 0.3333, 0.2211], ["Ga", 0.3333, 0.6667, 0.2211], ["Ga", 0.3333, 0.1667, 0.2211], ["Ga", 0.5, 0.5, 0.2211], ["Ga", 0.6667, 0.8333, 0.2211], ["Ga", 0.5, 0.0, 0.2211], ["Ga", 0.6667, 0.3333, 0.2211], ["Ga", 0.8333, 0.6667, 0.2211], ["Ga", 0.8333, 0.1667, 0.2211], ["N", 0.1667, 0.6667, 0.2347], ["N", 0.3333, 1.0, 0.2347], ["N", 0.1667, 0.1667, 0.2347], ["N", 0.3333, 0.5, 0.2347], ["N", 0.5, 0.8333, 0.2347], ["N", 0.5, 0.3333, 0.2347], ["N", 0.6667, 0.6667, 0.2347], ["N", 0.8333, 1.0, 0.2347], ["N", 0.6667, 0.1667, 0.2347], ["N", 0.8333, 0.5, 0.2347], ["N", 0.0, 0.8333, 0.2347], ["N", 1.0, 0.3333, 0.2347], ["H", 0.3333, 1.0, 0.2564], ["H", 0.1667, 0.1667, 0.2564], ["H", 0.3333, 0.5, 0.2564], ["H", 0.5, 0.8333, 0.2564], ["H", 0.6667, 0.6667, 0.2564], ["H", 0.6667, 0.1667, 0.2564], ["H", 0.8333, 0.5, 0.2564], ["H", 0.0, 0.8333, 0.2564], ["H", 1.0, 0.3333, 0.2564], ["O", 0.7426, 0.1976, 0.8546], ["O", 0.6094, 0.6314, 0.6938], ["Zr", 0.257, 0.3221, 0.8722], ["O", 0.9482, 0.461, 0.8009], ["O", 0.1935, 0.0863, 0.6845], ["Zr", 0.5501, 0.445, 0.7147], ["Zr", 0.7079, 0.9961, 0.7709], ["O", 0.1264, 0.008, 0.9097], ["O", 0.8256, 0.1767, 0.6901], ["O", 0.825, 0.1671, 0.6352], ["Zr", 0.8672, 0.5331, 0.8878], ["O", 0.1002, 0.2606, 0.6893], ["O", 0.8928, 0.0732, 0.8623], ["O", 0.2992, 0.6681, 0.841], ["Zr", 0.9814, 0.3102, 0.6625], ["Zr", 0.9336, 0.2695, 0.8753], ["Zn", 0.2975, 0.073, 0.8858], ["Zr", 0.6964, 0.2437, 0.7215], ["O", 0.9908, 0.4596, 0.9608], ["O", 0.3339, 0.1847, 0.6337], ["O", 0.3252, 0.6823, 0.6382], ["O", 0.5065, 0.9653, 0.9607], ["O", 0.1094, 0.3369, 0.7422], ["O", 0.4091, 0.0181, 0.9086], ["O", 0.7026, 0.8638, 0.8045], ["O", 0.8602, 0.6673, 0.7532], ["Zr", 0.1538, 0.6635, 0.6647], ["O", 0.2216, 0.1387, 0.8548], ["Zr", 0.9738, 0.8296, 0.936], ["O", 0.305, 0.704, 0.6953], ["O", 0.0845, 0.2338, 0.9041], ["O", 0.6141, 0.0431, 0.7393], ["Zr", 0.4886, 0.6719, 0.6628], ["O", 0.1567, 0.07, 0.7464], ["Zr", 0.4794, 0.7586, 0.8157], ["O", 0.9055, 0.1031, 0.7543], ["O", 0.8159, 0.1411, 0.9612], ["O", 0.5296, 0.4859, 0.9602], ["O", 0.6423, 0.8532, 0.6384], ["O", 0.711, 0.3866, 0.914], ["O", 0.6711, 0.3479, 0.634], ["Zr", 0.9745, 0.3121, 0.7748], ["O", 0.1721, 0.8464, 0.9581], ["Zr", 0.1795, 0.1794, 0.9372], ["Zn", 0.8945, 0.6169, 0.7164], ["Zr", 0.3381, 0.8578, 0.9361], ["O", 0.8086, 0.1591, 0.8], ["O", 0.8527, 0.3466, 0.7488], ["O", 0.7471, 0.1449, 0.9087], ["O", 0.0192, 0.4935, 0.6371], ["Zr", 0.5257, 0.343, 0.9375], ["O", 0.9759, 0.4135, 0.9093], ["O", 0.6532, 0.2976, 0.964], ["Zr", 0.5724, 0.0561, 0.8776], ["Zr", 0.2658, 0.2781, 0.6649], ["O", 0.8434, 0.9026, 0.9176], ["O", 0.3726, 0.0584, 0.7963], ["O", 0.5171, 0.0345, 0.6355], ["Zr", 0.6149, 0.546, 0.837], ["O", 0.2461, 0.6909, 0.9079], ["O", 0.3413, 0.3795, 0.7267], ["O", 0.9353, 0.4572, 0.8568], ["O", 0.0372, 0.0191, 0.9622], ["Zr", 0.3442, 0.0988, 0.7572], ["Zr", 0.6652, 0.0286, 0.6639], ["Zn", 0.7635, 0.021, 0.8327], ["Zr", 0.3413, 0.4389, 0.7701], ["O", 0.5769, 0.132, 0.6853], ["O", 0.7296, 0.5685, 0.87], ["O", 0.4999, 0.5968, 0.7987], ["O", 0.8566, 0.6844, 0.9624], ["O", 0.9809, 0.959, 0.6361], ["O", 0.6613, 0.8221, 0.9637], ["O", 0.6098, 0.3566, 0.8222], ["Zr", 0.8137, 0.3047, 0.9399], ["O", 0.3448, 0.6184, 0.7444], ["O", 0.412, 0.3922, 0.8439], ["O", 0.5212, 0.2468, 0.7363], ["O", 0.9858, 0.7137, 0.9053], ["O", 0.3599, 0.2792, 0.9087], ["O", 0.4587, 0.3237, 0.6792], ["Zr", 0.4006, 0.2059, 0.8246], ["O", 0.4836, 0.8492, 0.7782], ["O", 0.3165, 0.5066, 0.8994], ["O", 0.0596, 0.4796, 0.6897], ["O", 0.4579, 0.1226, 0.8579], ["Zn", 0.1196, 0.5065, 0.8278], ["O", 0.3472, 0.2746, 0.7852], ["Zr", 0.4316, 0.832, 0.7325], ["O", 0.3232, 0.921, 0.7378], ["Zn", 0.727, 0.8213, 0.7073], ["O", 0.6918, 0.8305, 0.747], ["O", 0.5652, 0.5209, 0.7545], ["O", 0.5333, 0.8652, 0.9059], ["Zn", 0.7772, 0.3427, 0.826], ["O", 0.1367, 0.3037, 0.6353], ["Zr", 0.1743, 0.5063, 0.9314], ["Zr", 0.7057, 0.9536, 0.9342], ["O", 0.5467, 0.9129, 0.8478], ["O", 0.1748, 0.4282, 0.7936], ["O", 0.5788, 0.8637, 0.6921], ["Zr", 0.702, 0.6919, 0.774], ["O", 0.5414, 0.6733, 0.8545], ["O", 0.7338, 0.4392, 0.7064], ["O", 0.5088, 0.552, 0.6343], ["O", 0.1798, 0.3472, 0.9585], ["Zn", 0.8854, 0.5721, 0.7843], ["Zr", 0.5124, 0.2095, 0.6542], ["Zr", 0.0447, 0.1218, 0.7243], ["O", 0.3486, 0.1922, 0.9607], ["Zn", 0.9807, 0.0122, 0.8869], ["O", 0.9218, 0.9369, 0.6999], ["Zr", 0.0473, 0.9084, 0.6699], ["Zr", 0.2286, 0.4876, 0.7124], ["O", 0.0252, 0.723, 0.6877], ["Zr", 0.4044, 0.6942, 0.8793], ["O", 0.7772, 0.6381, 0.8083], ["O", 0.1478, 0.8213, 0.6393], ["O", 0.1142, 0.358, 0.8532], ["O", 0.3288, 0.4835, 0.6767], ["O", 0.2992, 0.659, 0.9598]]}, "definitions": "The barrier for holes is the channel's valence edge less the insulator's, and that for electrons is the insulator's conduction edge less the channel's. By our own rule, the glass's valence edge passes over one filled level for every 20 anions, which in oxides usually puts it 0.2 to 0.7 eV under the highest, and with nitrogen can put it further. Its conduction edge passes over up to as many empty levels that are spread over fewer than ten atoms.", "run_times": ["r²SCAN and HSE06 on the channel's crystal (4 atoms): 11 s on 16 vCPUs (Intel Xeon).", "melt, quench and vibrations of the glass with PET-MAD, 6 runs (98 atoms): 1,277 to 1,939 s each on 4 vCPUs (AMD EPYC).", "r²SCAN relaxation of the glass in the DFT code, 6 runs (98 atoms): 162 to 649 s each on 16 vCPUs (Intel Xeon).", "levels of the glass in the DFT code, once with HSE06 and twice with dielectric-dependent PBE0, 6 runs (98 atoms): 333 to 477 s each on 16 vCPUs (Intel Xeon).", "melt and quench of the insulator on the channel with PET-MAD, 10 runs (289 atoms): 684 to 1,888 s each on 16 vCPUs (AMD EPYC, Intel Xeon).", "r²SCAN relaxation of the stack in the DFT code, 10 runs (379 atoms): 549 to 1,108 s each on 16 vCPUs (Intel Xeon)."]}